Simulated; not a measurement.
{"material": "amorphous SiO₂/largely crystalline HfO₂ with an oxide layer of Sr, at 10.9×10¹⁴ cations/cm²", "family": "thinner and thicker dipole layers between amorphous silica and largely crystalline hafnia", "design": {"dopant": "Sr", "codopant": null, "share": 50, "cations": 12}, "added_cations_1e14_per_cm2": {"Sr": 10.88}, "method": "Learned potentials made this structure. NEP89 quenched the two films, and PET-MAD relaxed them, and then, with every mass set to 25 u, melted the middle of the stack at 5000 K, held it at 3200 K for 4.5 ps, cooled it to 1400 K in 9 ps and then to 100 K, and relaxed it. r²SCAN at 500 eV (PAW, Γ point, dipole correction) then relaxed it for up to 12 steps, towards 0.12 eV/Å. Atoms tagged 0 stayed where the potentials put them, and those tagged 2 moved as one body. The undoped stacks' and crystalline oxides' values were calculated beforehand in the DFT code, with the same PAW files. A threshold shift is the vacuum step of a blank, which is the same stack with a layer of HfO₂, less this stack's. The blank's layer has as many cations as this one. What HSE06 adds to the blank is taken from a blank with eight. No cell was tested for whether bonds still join the silica to the hafnia.", "check_against_measurements": "At this dose the method failed its check. With La, Al and Y, mean shifts from the blank were 0.37 V off, where predicting no shift gives 0.29, though the three came out in the measured order. From the stack with no layer, which wasn't the check's zero, they were 0.20 V off. The measured values were interpolated or scaled from other doses, and the other elements and quantities are unchecked at this one. Measured with Sr alone, in other stacks: the most negative of five caps of unknown dose (Kirsch et al., Applied Physics Letters, 2008), whose shifts were 0.25 to 0.6 V in size (Sivasubramani et al., VLSI Symposium 2007).", "limits": "There is no silicon channel, gate metal or fixed charge, and the layer was put at the interface by hand. The potentials have no explicit long-range electrostatics. PET-MAD's energies favour large dipoles more than r²SCAN's do, so it probably exaggerates differences between layers. The slab's free faces can set its gap. The melt's height is fixed by an assumed volume for each oxide, which the added thickness mostly repeats.", "note": "This is one small glass. Its step scatters from glass to glass by 0.6 to 1.2 V, depending on the layer, so only the mean of many is a prediction. A state's shares are as the DFT code divides it among the atoms, and another division would give other shares.", "zero_of_the_shifts": "The blank only adds HfO₂ to HfO₂, which should shift nothing, yet its vacuum step lies 0.41 ± 0.05 V from that of the stack with no layer, for an unknown cause. So the zero of these shifts is unsure by about that much, and those from the blank were mostly more negative than the measured ones.", "threshold_shift_of_all_cells_V": {"mean": -1.608, "standard_error": 0.092, "cells": 128, "mean_from_the_stack_with_no_layer": -1.198}, "r2SCAN": {"vacuum_step_hafnia_less_silica_eV": -0.365, "slab_gap_eV": 4.046, "highest_filled_state_shares": {"Si": 0.0, "O": 0.95, "Hf": 0.05, "Sr": 0.0}, "lowest_empty_state_shares": {"Si": 0.08, "O": 0.64, "Hf": 0.03, "Sr": 0.24}, "threshold_shift_V": -1.139, "largest_force_left_eV_per_angstrom": 0.203, "dopants": {"Sr": {"effective_coordination_number": 5.18, "oxygen_bond_angstrom": 2.533, "share_of_its_oxygens_on_Si": 0.53, "share_of_its_oxygens_on_Hf": 0.56}}, "Si_O_Si_bridges": 39, "oxygens_on_one_Si": 18, "O_O_bonds": 0}, "structure_from_the_learned_potentials": {"cell_angstrom": [10.5, 10.5, 31.0], "elements": "Si O Si O O O O O O Si O O Si O O O Si O O O Si O O O Si O O O O O Si O Si Si Si Si Si Si O O O O O Si Si O O O Si O O Si O Si Si O O Si O Si O O O O Si O O O O O Si O O Hf O O O O O O O O Hf Hf O Hf O O Hf O O O O O O O O O Hf Hf Hf Hf Hf Hf Hf O Hf O O O O O Hf Hf Hf Hf O O O Hf O O O Hf O O O Hf O O O O O Hf Hf O O O O Hf O Hf O O O Sr O O Sr Sr O O Sr O O O Sr Sr Sr Sr O Sr Sr O O Sr Sr O", "tags": "001010011000010001111111000001010000111000110110110101100110010001101110211221221112112121212112221212111221111211212211222211222212122112121221111111111111111111111111", "positions_angstrom": [[4.132, 8.754, 6.165], [2.688, 8.373, 5.463], [0.029, 9.717, 17.158], [7.721, 10.191, 6.526], [10.36, 8.649, 18.34], [3.812, 10.216, 6.773], [1.936, 1.716, 6.283], [4.128, 2.775, 10.498], [1.392, 8.794, 11.723], [5.612, 3.394, 6.877], [0.353, 2.418, 8.373], [10.269, 0.332, 6.879], [8.254, 7.881, 8.7], [9.201, 2.871, 10.551], [8.756, 3.938, 8.135], [3.432, 5.638, 8.583], [9.342, 2.672, 8.966], [1.593, 2.647, 10.765], [8.597, 8.468, 14.469], [5.948, 0.995, 9.738], [0.986, 7.212, 11.646], [9.854, 7.222, 11.921], [6.11, 9.129, 13.964], [1.269, 6.509, 10.185], [0.407, 1.832, 6.835], [3.043, 1.366, 8.553], [9.001, 9.326, 8.683], [4.945, 4.82, 6.453], [0.233, 7.231, 5.784], [6.622, 6.719, 15.049], [9.237, 6.753, 6.223], [3.598, 7.579, 10.185], [8.638, 3.799, 6.508], [2.546, 6.866, 9.208], [3.883, 5.871, 7.028], [1.753, 7.31, 6.31], [5.026, 6.223, 15.043], [4.455, 8.999, 14.178], [2.898, 0.315, 10.798], [9.83, 2.774, 6.008], [2.514, 5.866, 6.133], [5.71, 3.415, 8.481], [8.191, 2.763, 12.925], [7.205, 7.879, 14.045], [7.04, 8.724, 6.307], [6.543, 3.416, 10.891], [0.713, 0.637, 17.696], [8.46, 1.379, 8.489], [5.625, 2.527, 9.858], [4.029, 9.688, 15.531], [4.424, 7.41, 7.053], [8.385, 6.669, 11.549], [5.634, 8.903, 5.503], [10.302, 3.591, 15.765], [8.011, 3.485, 11.523], [9.16, 6.843, 7.846], [8.917, 5.226, 5.795], [2.798, 1.864, 10.153], [7.894, 7.298, 10.132], [3.354, 1.25, 6.984], [6.888, 8.104, 7.828], [7.234, 7.175, 12.565], [7.098, 3.296, 6.211], [4.581, 2.198, 6.473], [8.854, 0.055, 7.639], [1.485, 0.615, 13.071], [3.679, 9.572, 12.874], [1.863, 7.658, 7.93], [8.412, 5.069, 11.605], [1.657, 6.35, 12.812], [2.285, 10.093, 12.155], [8.114, 7.74, 5.56], [9.223, 1.506, 25.483], [5.386, 1.945, 17.726], [0.887, 5.981, 18.11], [6.414, 1.504, 25.533], [9.224, 5.009, 25.48], [7.817, 8.352, 21.922], [1.484, 3.255, 23.721], [3.98, 8.505, 25.484], [4.939, 3.925, 17.793], [8.861, 7.027, 19.485], [8.225, 8.706, 18.498], [0.018, 10.253, 25.109], [7.895, 5.276, 21.846], [4.043, 3.204, 21.235], [3.974, 1.511, 25.479], [5.386, 9.68, 20.989], [7.852, 1.506, 24.01], [5.893, 2.441, 21.492], [4.015, 6.754, 23.524], [0.421, 1.33, 20.773], [9.23, 8.507, 25.483], [6.517, 1.96, 16.135], [7.526, 4.93, 18.818], [3.971, 5.009, 25.484], [6.413, 5.004, 25.534], [4.009, 3.262, 23.524], [7.263, 3.836, 20.566], [5.268, 6.756, 25.11], [6.53, 0.729, 20.415], [2.603, 5.007, 24.008], [0.748, 3.507, 21.211], [9.227, 7.014, 21.483], [9.759, 5.214, 18.871], [6.734, 3.256, 23.72], [0.021, 6.756, 25.105], [9.43, 3.498, 20.078], [8.366, 10.227, 19.82], [6.905, 2.334, 19.145], [2.014, 3.232, 19.674], [9.26, 3.254, 23.526], [5.595, 5.741, 18.433], [2.2, 1.274, 19.017], [7.851, 5.006, 24.009], [3.562, 10.228, 21.379], [9.263, 10.254, 23.526], [1.165, 5.006, 25.531], [4.973, 4.88, 14.18], [9.64, 10.447, 21.433], [1.164, 1.505, 25.537], [6.42, 8.507, 25.535], [6.738, 10.255, 23.718], [5.264, 3.256, 25.107], [0.164, 5.505, 20.799], [2.661, 9.907, 19.554], [6.739, 6.757, 23.723], [5.271, 10.254, 25.108], [1.488, 10.256, 23.721], [4.014, 10.252, 23.527], [10.464, 8.603, 21.347], [9.264, 6.757, 23.523], [0.787, 9.251, 15.842], [2.607, 8.507, 24.01], [2.6, 1.506, 24.01], [2.804, 1.598, 21.926], [4.212, 1.577, 19.839], [1.49, 6.758, 23.716], [2.523, 4.54, 21.85], [0.014, 3.254, 25.11], [6.637, 7.595, 18.055], [7.856, 8.506, 24.011], [1.171, 8.504, 25.533], [2.889, 8.49, 21.916], [8.88, 10.002, 16.953], [2.094, 0.809, 15.424], [6.119, 0.055, 18.407], [10.17, 3.773, 17.399], [3.872, 5.602, 12.056], [4.514, 8.869, 17.84], [9.615, 4.881, 15.045], [4.525, 6.245, 16.568], [1.729, 7.488, 19.885], [5.376, 4.738, 20.432], [4.206, 6.87, 19.276], [1.351, 3.371, 15.299], [0.382, 2.773, 12.746], [5.351, 7.185, 21.524], [2.557, 4.427, 17.284], [7.964, 0.442, 14.832], [4.23, 7.358, 14.124], [4.725, 9.573, 9.549], [8.958, 1.808, 18.042], [8.058, 1.231, 21.812], [9.461, 2.23, 15.43], [7.283, 3.942, 14.879], [0.119, 7.118, 14.785], [3.312, 1.636, 17.386]]}, "structure_after_r2SCAN": {"cell_angstrom": [10.5, 10.5, 31.0], "elements": "Si O Si O O O O O O Si O O Si O O O Si O O O Si O O O Si O O O O O Si O Si Si Si Si Si Si O O O O O Si Si O O O Si O O Si O Si Si O O Si O Si O O O O Si O O O O O Si O O Hf O O O O O O O O Hf Hf O Hf O O Hf O O O O O O O O O Hf Hf Hf Hf Hf Hf Hf O Hf O O O O O Hf Hf Hf Hf O O O Hf O O O Hf O O O Hf O O O O O Hf Hf O O O O Hf O Hf O O O Sr O O Sr Sr O O Sr O O O Sr Sr Sr Sr O Sr Sr O O Sr Sr O", "tags": "001010011000010001111111000001010000111000110110110101100110010001101110211221221112112121212112221212111221111211212211222211222212122112121221111111111111111111111111", "positions_angstrom": [[4.132, 8.754, 6.165], [2.688, 8.373, 5.463], [0.175, 9.418, 16.854], [7.721, 10.191, 6.526], [10.498, 8.052, 17.711], [3.812, 10.216, 6.773], [1.936, 1.716, 6.283], [4.243, 2.605, 10.52], [1.477, 8.627, 11.788], [5.612, 3.394, 6.877], [0.353, 2.418, 8.373], [10.269, 0.332, 6.879], [8.254, 7.881, 8.7], [9.273, 2.874, 10.556], [8.756, 3.938, 8.135], [3.432, 5.638, 8.583], [9.342, 2.672, 8.966], [1.818, 2.649, 10.919], [8.575, 8.011, 14.706], [5.964, 0.86, 9.596], [1.012, 7.064, 11.672], [9.869, 7.164, 11.839], [6.118, 8.849, 14.126], [1.338, 6.38, 10.209], [0.407, 1.832, 6.835], [3.043, 1.366, 8.553], [9.001, 9.326, 8.683], [4.945, 4.82, 6.453], [0.233, 7.231, 5.784], [6.534, 6.248, 14.809], [9.237, 6.753, 6.223], [3.568, 7.702, 10.082], [8.638, 3.799, 6.508], [2.546, 6.866, 9.208], [3.883, 5.871, 7.028], [1.753, 7.31, 6.31], [4.888, 5.917, 14.926], [4.445, 8.76, 14.194], [2.979, 0.18, 10.774], [9.83, 2.774, 6.008], [2.514, 5.866, 6.133], [5.71, 3.415, 8.481], [8.19, 2.676, 12.891], [7.189, 7.574, 14.106], [7.04, 8.724, 6.307], [6.623, 3.248, 10.813], [1.008, 0.148, 17.615], [8.46, 1.379, 8.489], [5.698, 2.399, 9.774], [3.937, 9.455, 15.511], [4.424, 7.41, 7.053], [8.386, 6.643, 11.522], [5.634, 8.903, 5.503], [10.386, 3.334, 15.636], [8.035, 3.441, 11.515], [9.16, 6.843, 7.846], [8.917, 5.226, 5.795], [2.884, 1.73, 10.162], [7.864, 7.295, 10.12], [3.354, 1.25, 6.984], [6.888, 8.104, 7.828], [7.272, 7.25, 12.504], [7.098, 3.296, 6.211], [4.581, 2.198, 6.473], [8.854, 0.055, 7.639], [1.607, 0.493, 13.007], [3.84, 9.42, 12.802], [1.863, 7.658, 7.93], [8.324, 5.044, 11.591], [1.568, 6.104, 12.819], [2.387, 9.931, 12.13], [8.114, 7.74, 5.56], [9.547, 1.109, 25.408], [5.655, 1.617, 17.62], [1.142, 5.516, 18.027], [6.738, 1.107, 25.458], [9.548, 4.612, 25.406], [8.169, 8.02, 21.85], [1.808, 2.858, 23.647], [4.303, 8.108, 25.409], [5.36, 3.647, 17.534], [9.158, 6.726, 19.395], [8.496, 8.317, 18.291], [0.342, 9.856, 25.035], [8.168, 4.91, 21.77], [4.376, 2.82, 21.217], [4.298, 1.114, 25.404], [5.666, 9.358, 20.899], [8.175, 1.109, 23.935], [6.215, 2.025, 21.406], [4.339, 6.357, 23.45], [0.616, 0.93, 20.73], [9.554, 8.11, 25.409], [6.678, 1.579, 15.966], [7.731, 4.684, 18.838], [4.295, 4.612, 25.41], [6.737, 4.607, 25.46], [4.333, 2.865, 23.449], [7.505, 3.486, 20.488], [5.592, 6.358, 25.035], [6.862, 0.344, 20.301], [2.926, 4.609, 23.933], [0.978, 3.099, 21.084], [9.536, 6.626, 21.404], [9.969, 4.886, 18.789], [7.058, 2.859, 23.646], [0.345, 6.358, 25.031], [9.633, 3.163, 19.995], [8.653, 9.78, 19.693], [7.216, 1.974, 19.034], [1.952, 2.829, 19.386], [9.584, 2.857, 23.452], [5.862, 5.43, 18.329], [2.516, 0.927, 18.887], [8.175, 4.609, 23.935], [3.829, 9.816, 21.304], [9.587, 9.857, 23.451], [1.488, 4.609, 25.456], [4.65, 4.545, 14.14], [9.895, 9.99, 21.362], [1.488, 1.107, 25.462], [6.744, 8.11, 25.461], [7.061, 9.857, 23.643], [5.587, 2.859, 25.033], [0.418, 5.134, 20.732], [2.987, 9.551, 19.463], [7.063, 6.36, 23.648], [5.595, 9.857, 25.033], [1.811, 9.859, 23.647], [4.338, 9.855, 23.452], [10.806, 8.184, 21.206], [9.588, 6.36, 23.449], [0.763, 9.185, 15.401], [2.93, 8.11, 23.935], [2.924, 1.109, 23.936], [3.098, 1.192, 21.827], [4.417, 1.424, 19.676], [1.814, 6.36, 23.641], [2.782, 4.096, 21.688], [0.338, 2.857, 25.035], [6.911, 7.225, 17.825], [8.179, 8.109, 23.936], [1.494, 8.107, 25.458], [3.218, 8.069, 21.836], [9.062, 9.859, 16.92], [2.176, 0.702, 15.332], [6.285, -0.266, 18.32], [9.903, 3.585, 17.178], [3.365, 4.618, 11.981], [4.718, 8.526, 17.71], [9.705, 4.494, 14.736], [4.571, 6.004, 16.51], [2.088, 6.993, 19.858], [5.594, 4.342, 20.351], [4.522, 6.56, 19.24], [1.488, 3.256, 15.368], [0.248, 2.515, 12.778], [5.691, 6.842, 21.464], [2.884, 4.089, 17.171], [8.191, 0.112, 14.809], [4.146, 7.153, 14.125], [5.193, 9.28, 10.362], [9.403, 1.47, 18.168], [8.352, 0.798, 21.725], [9.824, 1.853, 15.221], [7.27, 3.686, 14.941], [0.228, 6.777, 14.902], [3.567, 1.384, 17.258]]}, "run_times": ["melt and quench of 2 cells with the learned potential PET-MAD, 64 runs (168 atoms): 3,206 to 5,577 s each on 4 vCPUs (AMD EPYC, Intel Xeon).", "r²SCAN relaxation, 128 runs (168 atoms): 98 to 1,326 s each on 16 vCPUs (AMD EPYC, Intel Xeon).", "HSE06 single point, 4 runs (168 atoms): 426 to 1,154 s each on 16 vCPUs (AMD EPYC, Intel Xeon)."]}